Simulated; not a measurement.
{"formula": "AlNSBr3", "space_group": "P2_1/c", "property": "Bader charges", "method": {"name": "r²SCAN+rVV10, with Bader's analysis of the density", "program": "our DFT code", "known_error": "In our tests on over 100 crystals, our DFT code's and VASP's mean charges of an element differed by 0.01 e in the median, and by about 0.3 e at most, in perchlorates, where our DFT code's match a calculation with all the electrons."}, "notes": ["A Bader charge is not an oxidation state: in a salt it's usually smaller, and in an alloy it also counts how the atoms share the space.", "Our own script averages the atoms' charges, and gives any maximum of the density on a bond between two like atoms of a non-metal or metalloid to those atoms."], "caution": "The crystal's structure or ground state is in some doubt; see the notes after the results.", "values": {"mean_charges_e": {"Al": 2.4, "N": -1.56, "S": 1.4, "Br": -0.74}, "mean_basin_volumes_Å3": {"Al": 5.0, "N": 14.5, "S": 19.6, "Br": 40.2}}, "structure": {"cell": {"a": 7.477, "b": 9.807, "c": 9.728, "beta": 115.3}, "sites": [["Al", "4e", 0.2273, 0.1296, 0.3391], ["N", "4e", 0.0985, 0.0441, 0.4524], ["S", "4e", 0.145, 0.5304, 0.1173], ["Br", "4e", 0.0642, 0.6691, 0.3726], ["Br", "4e", 0.3733, 0.1743, 0.9538], ["Br", "4e", 0.4115, 0.5334, 0.7903]], "relaxed_in": "r²SCAN+rVV10", "starting_structure": "a measured one from the Crystallography Open Database"}, "ground_state": {"method": "r²SCAN+rVV10", "program": "our DFT code", "energy_above_hull_meV_per_atom": 146, "magnetic_order": "none"}, "notes_on_the_results": {"notes": ["The remaining notes are on the crystal's structure and ground state.", "In our tests on crystals of molecules, so narrow a gap in r²SCAN+rVV10 was typically 25 to 40% narrower than HSE06's, which may itself be too narrow."]}, "run_times": {"this_property": ["Our DFT code, r²SCAN+rVV10 single point with Bader charges (24 atoms, 72 k-points): 22 s on 16 vCPUs (AMD EPYC)."]}}